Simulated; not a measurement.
{"formula": "NiTe6O13", "space_group": "R-3", "property": "relaxed structure and formation energy", "method": {"name": "r²SCAN+U (U = 2.4 eV on Ni)", "program": "our DFT code", "known_error": "On oxides and halides with a U in our tests, it missed measured formation enthalpies by 0.03 eV per atom and volumes by 1% on average. Its competing phases and elements may have used any of our builds. Put on one zero, their energies agreed within 0.13 meV per atom in nine of ten, but about one magnetic run in fifty ended in another state."}, "notes": ["A learned potential took the relaxation's first steps, and DFT finished it. No distortion of lower symmetry was looked for, except any that an order of spins or orbitals brings, so the crystal may be unstable against one.", "The values with spin–orbit coupling rest on a further run, with no atom moved and the spins started along c. All the others leave it out. In our tests on six compounds, our DFT code and VASP differed by 0.01 eV per atom on average in the coupling's effect on the formation energy.", "The hull is built from a list of measured and predicted phases of these elements, in the same method. Most of those were relaxed by a learned potential and then loosely by DFT, which in a few left the potential's cell as it was.", "The energies of the metals with a U, and of O₂, F₂ and Cl₂, each have a shift that is fitted to measured formation enthalpies.", "A label such as Te1 counts that element's sites, in the structure's order.", "The formation energy is relative to Ni's fitted energy, trigonal Te and O₂'s fitted energy.", "Our list of phases has no other structure of this formula, so none was compared.", "In our tests on oxides of divalent Mn or Ni, the gap in r²SCAN with a U was mostly too narrow, by up to 1.8 eV.", "r²SCAN+U can choose the wrong magnetic order, or give one to a crystal that really has none."], "values": {"formation_energy_eV_per_atom": -1.171, "energy_above_hull_meV_per_atom": 7, "band_gap_eV": 3.43, "gap_is_direct": false, "least_direct_gap_eV": 3.47, "density_g_per_cm3": 6.01, "volume_Å3_per_atom": 14.25, "magnetic_order": "antiferromagnetic", "kind_of_order_is_decided_in_this_method": true, "net_moment_μB_per_formula_unit": 0.0, "formation_energy_with_spin_orbit_eV_per_atom": -1.153, "band_gap_with_spin_orbit_eV": 3.36, "dimensions_of_bonding": 3, "is_polar": false, "nearest_neighbours_Å": {"Te–O": 1.86, "Ni–O": 2.06}, "neighbours": {"Ni": "6 O (3 at 2.06 and 3 at 2.17 Å) [NiO₆ octahedron, angles 77 to 97°]", "Te1 and Te2": "4 O at 1.86 to 2.22 Å", "O1": "3 Te at 2.14 Å", "O2": "2 Te at 1.86 and 2.22 Å (130° apart)", "O3": "1 Te at 1.87 Å and 1 Ni at 2.06 Å (Te–O–Ni 132°)", "O4": "2 Te at 1.93 and 2.02 Å (137° apart)", "O5": "2 Te at 1.95 and 2.18 Å and 1 Ni at 2.17 Å"}, "lowest_mixture_of_other_formulas": [{"formula": "TeO2", "space_group": "P4_32_12", "share_of_atoms": 0.675, "formation_energy_eV_per_atom": -1.155, "structure_is_from": "the Materials Project"}, {"formula": "Ni2Te3O8", "space_group": "C2/c", "share_of_atoms": 0.325, "formation_energy_eV_per_atom": -1.225, "structure_is_from": "the Materials Project"}], "energy_above_that_mixture_meV_per_atom": 7}, "measured": ["Measured at 298 K: a = 10.152 Å and c = 18.867 Å (Irvine et al., Dalton Transactions, 2003; COD 7012735). The relaxed volume is 1.5% larger. In the measured cell, the relaxed fractional coordinates put every atom within 0.03 Å of its measured place.", "The measured enthalpy of formation is −1.139 eV per atom, at 298 K, by acid-solution calorimetry, taken here to be of the form with space group R-3 (Majzlan et al., Geochemistry, 2022).", "A measured enthalpy of formation is usually for about 298 K, and from the elements in their standard states. It includes zero-point motion and the heat that the compound and its elements take up from 0 K, which a calculated formation energy leaves out.", "Measured: formation enthalpy -2198 kJ/mol, or -1.139 eV per atom (at 298 K, by acid-solution calorimetry).", "Measured: formation enthalpy -2198 kJ/mol (at 298 K, by acid-solution calorimetry).", "Measured: volume 14.03 Å³/atom (298 K, diffraction)."], "structure": {"cell": {"a": 10.181, "c": 19.047}, "sites": [["Ni", "6c", 0, 0, 0.243], ["Te", "18f", 0.0637, 0.2331, 0.9089], ["Te", "18f", 0.0829, 0.238, 0.4047], ["O", "6c", 0, 0, 0.4127], ["O", "18f", 0.0028, 0.2528, 0.5523], ["O", "18f", 0.0551, 0.1936, 0.8127], ["O", "18f", 0.0554, 0.1833, 0.0698], ["O", "18f", 0.0932, 0.8894, 0.3066]], "relaxed_in": "r²SCAN+U (U = 2.4 eV on Ni)", "before_relaxation": {"source": "a measured one from the Crystallography Open Database", "space_group": "R-3", "cell": {"a": 10.152, "c": 18.867}, "sites": [["Ni", "6c", 0, 0, 0.2435], ["Te", "18f", 0.0628, 0.2329, 0.9095], ["Te", "18f", 0.082, 0.2378, 0.4053], ["O", "6c", 0, 0, 0.4142], ["O", "18f", 0.0017, 0.2519, 0.5512], ["O", "18f", 0.0542, 0.1937, 0.8127], ["O", "18f", 0.0553, 0.184, 0.0688], ["O", "18f", 0.0924, 0.8896, 0.3068]]}}, "notes_on_the_results": {"notes": ["Through its 6 O, Ni shares corners with 9 Te. Through its 4 O, Te1 shares corners with 1 Ni and 3 Te (Te–O–Te 130 to 137°). Through its 4 O, Te2 shares an edge with 1 Te, and corners with 2 Ni and 3 Te (Te–O–Te 119 to 130°).", "The relaxed crystal is itself among the listed phases, one from the Materials Project, and the Materials Project or the COD lists a sample in its space group.", "Occupations of the d shells' natural orbitals, out of 1 for each spin, with U = 2.4 eV on Ni: Ni, majority 1.00 × 3, 0.99 × 2 and minority 1.00 × 3, 0.12 × 2.", "The band gap is indirect, from a point near k = (0.41, 0.17, 0.51) to a point near k = (0.55, −0.44, 0.27). At their nearest, the two edges' k-points lie 0.22 Å⁻¹ apart. The least direct gap lies at a point near k = (0.41, 0.17, 0.25). Here k is in the reciprocal axes of the conventional cell."]}, "run_times": {"relaxation_and_ground_state": ["The learned potential PET-OMat, first guess at the structure, which DFT may not use (40 atoms): 8 s on 4 vCPUs (Intel Xeon).", "Our DFT code, r²SCAN+U single point, 12 runs (spin-polarised): from 10 s (40 atoms, 3×3×3 k-mesh, light settings) to 61 s (40 atoms, 80 k-points) on 16 vCPUs (AMD EPYC), summing to 6.1 min.", "Our DFT code, r²SCAN+U single point (40 atoms, 3×3×3 k-mesh, light settings): 25 s on 4 vCPUs (AMD EPYC).", "Our DFT code, r²SCAN+U relaxation (40 atoms, 3×3×3 k-mesh, spin-polarised, 8 steps): 45 s on 16 vCPUs (AMD EPYC).", "Our DFT code, r²SCAN+U single point with band energies, 4 runs (40 atoms, spin-polarised): from 49 s (16 k-points, bands at 11 k-points) to 3.0 min (80 k-points, bands at 75 k-points) on 16 vCPUs (AMD EPYC), summing to 7.4 min.", "Our DFT code, r²SCAN+U+SOC single point with band energies (40 atoms, 16 k-points, bands at 11 k-points): 8.2 min on 16 vCPUs (AMD EPYC).", "Together these used 6.0 vCPU-hours."]}}